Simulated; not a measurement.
{"formula": "Sc5Rh2In4", "space_group": "Pbam", "property": "vacancy", "of": {"defect": "In vacancy", "site": ["In", "4h", 0.2033, 0.5672, 0.5], "ends_as": "Rh on In's site beside a vacancy of Rh", "charge": 0}, "method": {"name": "r²SCAN supercell, relaxed in a fixed cell", "program": "dft", "known_error": "In 25 pure metals the vacancy's energy was 0.3 eV from the measured one on average and up to 1.1 eV off; no alloy or metallic compound was checked, and of magnetic compounds only two oxides, whose O vacancies were 0.3 and 0.9 eV too high."}, "notes": ["It is in a supercell of 88 atoms that repeats every 10.2 Å.", "In the compound the chemical potential of In is at most its element's, and wherever it is lower, the vacancy costs less by as much.", "An element's sites are numbered in the order in which the structure lists them."], "structure": {"cell": {"a": 7.665, "b": 17.56, "c": 3.345}, "sites": [["Sc", "2a", 0, 0, 0], ["Sc", "4g", 0.1241, 0.4138, 0], ["Sc", "4g", 0.2436, 0.7212, 0], ["Rh", "4h", 0.0381, 0.306, 0.5], ["In", "4h", 0.0678, 0.8504, 0.5], ["In", "4h", 0.2033, 0.5672, 0.5]], "relaxed_in": "r²SCAN", "starting_structure": "a calculated one from the Materials Project"}, "values": {"formation_energy_with_its_atom_put_in_its_element_eV": 1.9, "the_same_with_no_atom_moved_eV": 2.45, "element_as": "tetragonal In (space group I4/mmm)", "change_of_net_moment_muB": 0.0}, "ground_state": {"method": "r²SCAN", "program": "dft", "energy_above_hull_meV_per_atom": 0, "magnetic_order": "none"}, "notes_on_the_results": {"notes": ["Of the sites that DFT relaxed, the cheapest is In2.", "Relaxing moves the nearest atoms: 1 Rh by 2.67 Å inwards; 8 Sc by 0.06 to 0.21 Å inwards; 3 In by 0.01 Å inwards on average. That counts only the distance from the site, and the whole move is up to 3.10 Å. One Rh atom moves into the empty site and leaves its own, so the defect is an antisite beside a vacancy of Rh. The distances that shorten by 0.4 Å or more, to under 3.6 Å, are 2 Rh–Sc from 5.60 to 2.77 Å, 2 Rh–Sc from 5.34 to 2.98 Å, 1 In–Rh from 4.71 to 3.16 Å and 2 In–Rh from 4.42 to 3.36 Å.", "A learned potential (PET-OMat) gave DFT its first guesses, and found no other low minimum by pushing the atoms around this vacancy. The potential also relaxed nearby atoms of other elements into the empty site. Only its lowest result was a further starting structure for DFT, with one Rh moved in from 2.9 Å away. That led to the lowest form. A form with the site still empty could persist behind a barrier, which wasn't calculated. Such a starting structure might lower another site too. Such a search can miss a still lower form. Also relaxed: In2 from its first guess, 0.43 eV higher (its largest move is Rh's 0.13 Å); In1, 0.82 eV higher (its largest move is Rh's 0.10 Å). Part of that comparison is only on the relaxation's coarser k-points."]}, "run_times": {"this_property": ["The learned potential PET-OMat, relaxations of a supercell with a vacancy (87 atoms, 2 defect positions): 43 s on 16 vCPUs (AMD EPYC).", "r²SCAN relaxation in a fixed cell, 2 runs (87 atoms, 8 k-points): 77 s (4 steps) and 87 s (5 steps) on 16 vCPUs (AMD EPYC).", "r²SCAN single point, 7 runs (87 atoms): from 43 s (8 k-points) to 4.5 min (96 k-points) on 16 vCPUs (AMD EPYC), summing to 20 min.", "r²SCAN single point, 2 runs (22 atoms): 15 s (32 k-points) and 96 s (384 k-points) on 4 vCPUs (AMD EPYC).", "r²SCAN relaxation in a fixed cell, 2 runs (8 k-points): 3.1 min (88 atoms, 4 steps) and 4.1 min (87 atoms, 6 steps) on 16 vCPUs (Intel Xeon).", "r²SCAN single point, 3 runs (87 atoms): from 3.5 min (8 k-points, spin-polarised) to 28 min (96 k-points) on 16 vCPUs, summing to 35 min.", "Together these used 18 vCPU-hours.", "Its runs, timed or not, include those on the perfect crystal, but not any shared ones behind its element's energy.", "Besides those, the learned potential PET-OMat, relaxations with an atom of another element moved into the empty site: 9 min on 16 vCPUs (AMD EPYC), for 64 vacancies at once."]}}